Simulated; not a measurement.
{"formula": "Hf2TiPt4Sb4", "space_group": "I-42m", "property": "Bader charges", "method": {"name": "r²SCAN, with Bader's analysis of the density", "program": "our DFT code", "known_error": "In our tests on over 100 crystals, our DFT code's and VASP's mean charges of an element differed by 0.01 e in the median, and by about 0.3 e at most, in perchlorates, where our DFT code's match a calculation with all the electrons."}, "notes": ["Sites are numbered by element in the order of the structure's list, and are given only where an element's atoms differ by 0.05 e or more.", "A Bader charge is not an oxidation state: in a salt it's usually smaller, and in an alloy it also counts how the atoms share the space.", "Our own script averages the atoms' charges, and gives any maximum of the density on a bond between two like atoms of a non-metal or metalloid to those atoms.", "The values leave out spin–orbit coupling."], "caution": "The crystal's structure or ground state is in some doubt; see the notes after the results.", "structure": {"cell": {"a": 6.305, "c": 12.387}, "sites": [["Hf", "4d", 0, 0.5, 0.25], ["Ti", "2a", 0, 0, 0], ["Pt", "8i", 0.2299, 0.2299, 0.1284], ["Sb", "4c", 0, 0.5, 0], ["Sb", "4e", 0, 0, 0.2685]], "relaxed_in": "r²SCAN", "starting_structure": "a calculated one from the Open Quantum Materials Database"}, "values": {"mean_charges_e": {"Hf": 1.82, "Ti": 1.57, "Pt": -1.45, "Sb": 0.15}, "charges_of_unlike_sites_e": {"Sb1": 0.08, "Sb2": 0.23}, "mean_basin_volumes_Å3": {"Hf": 14.1, "Ti": 10.8, "Pt": 26.1, "Sb": 25.7}}, "ground_state": {"method": "r²SCAN", "program": "our DFT code", "energy_above_hull_meV_per_atom": 4, "magnetic_order": "none"}, "notes_on_the_results": {"notes": ["The remaining notes are on the crystal's structure and ground state.", "Without spin–orbit coupling, a narrow gap in r²SCAN of a compound of Sb, Te, Hg or Tl can be too wide as well as too narrow."]}, "run_times": {"this_property": ["Our DFT code, r²SCAN single point with Bader charges (11 atoms, 147 k-points): 35 s on 4 vCPUs (AMD EPYC)."]}}